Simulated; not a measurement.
{"formula": "Rb2K3AgBr6", "space_group": "C2/m", "property": "effective masses", "method": {"name": "r²SCAN+rVV10 without spin–orbit coupling or phonons, as the bare bands' conductivity masses, averaged over each edge's carriers at 300 K", "program": "The DFT code and BoltzTraP2 26.3.1", "known_error": "We have no test on bands as narrow as its holes', whose masses depend strongly on the functional, and whose real carriers often hop as small polarons, while in our tests the electrons' masses of 12 semiconductors were 8% off HSE06's."}, "notes": ["A carrier's mass is the harmonic mean over directions.", "The distance to the next band is the least at one k-point, among the states within 0.1 eV of the edge.", "A density-of-states mass gives the effective density of states at 300 K, and can lie under the conductivity mass where a band isn't parabolic.", "Values are capped at 50 mₑ. A heavier mass is only rough, and the interpolation's noise can make it far too light.", "Coordinates of k are in the reciprocal axes of the conventional cell.", "The remaining notes are on the crystal's structure and ground state.", "r²SCAN+rVV10 puts Cu's and Ag's filled d levels too high, so such a compound's gap is typically 1 to 2 eV too narrow, and can close."], "structure": {"cell": {"a": 8.012, "b": 13.866, "c": 7.906, "beta": 109.48}, "sites": [["Rb", "4g", 0, 0.1672, 0], ["K", "2c", 0, 0, 0.5], ["K", "4h", 0, 0.3295, 0.5], ["Ag", "2b", 0, 0.5, 0], ["Br", "4i", 0.291, 0, 0.2292], ["Br", "8j", 0.2599, 0.155, 0.7488]], "relaxed_in": "r²SCAN+rVV10", "starting_structure": "a calculated one from the Alexandria database"}, "values": {"electron_mass_mₑ": 0.42, "electron_masses_by_direction_mₑ": {"at 6° from c": 0.4, "at 6° from the normal to the bc plane": 0.42, "along b": 0.45}, "electron_density_of_states_mass_mₑ": 0.41, "effective_density_of_conduction_states_at_300_K_per_cm3": 6.6e+18, "conduction_bottom_at": "Γ", "distance_to_the_next_conduction_band_eV": 2.31, "hole_mass_mₑ": 15, "hole_masses_by_direction_mₑ": {"at 8° from [101]": 7.6, "at 7° from [10−1]": 17, "along b": "over 50"}, "hole_density_of_states_mass_mₑ": 13, "effective_density_of_valence_states_at_300_K_per_cm3": 1.1e+21, "valence_top_at": "zone-boundary point k = (0, 0, 0.5)", "distance_to_the_next_valence_band_eV": 0.22}, "ground_state": {"method": "r²SCAN+rVV10", "program": "dft", "energy_above_hull_meV_per_atom": 46, "magnetic_order": "none"}, "notes_on_the_results": {"notes": ["Holes, whose edge lies at the zone-boundary point k = (0, 0, 0.5): 7.61 mₑ at 8° from [101], 17.2 at 7° from [10−1] and 71 along b, with a harmonic mean of 14.7. Their density-of-states mass, with all bands and valleys, is 12.5 mₑ. At the edge's own wavevector, the next band lies 0.36 eV lower. Among the states within 0.1 eV of the edge, that vertical distance falls to about 0.22 eV."]}, "run_times": {"this_property": ["r²SCAN+rVV10 single point with band energies, 5 runs (12 atoms, 3×3×3 k-mesh): from 7 s (bands at 116 k-points) to 31 s (bands at 320 k-points) on 16 vCPUs (Intel Xeon), summing to 91 s.", "r²SCAN+rVV10 single point with band energies (12 atoms, 3×3×3 k-mesh, bands at 5 k-points): 12 s on 4 vCPUs (Intel Xeon).", "BoltzTraP2, band interpolation and Boltzmann transport (12 atoms, 3 bands, 346 irreducible k-points): 14 s on 4 vCPUs (Intel Xeon).", "Together these used 26 vCPU-minutes."]}}